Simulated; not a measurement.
{"series": "Ions by the loss of Br from SiHBrX, in the gas", "what_changes": "the ligand X", "about": "These values are gathered from the members' own records, and the series may have further members that aren't given here. A pair of members is compared in the methods that have both. The methods disagree on it if two put it in opposite orders, each by more than any stated margin, and it's otherwise too close to tell if one is within that margin. Signs are counted likewise. A percentage is null where the mean size is within the margin. Agreement between methods doesn't show that they're right.", "quantities": [{"quantity": "the threshold at 0 K of dissociative attachment, with the electron on what is lost, in eV", "methods_and_checks": ["A threshold is the least energy that an electron has to bring for the parts at rest, with no barrier or resonance calculated, and a negative one means that the step gives out energy. Single points in PySCF, in a triple-zeta basis with diffuse functions (quadruple zeta for CCSD(T)), on ωB97X-D3(BJ) structures, with a shared spin–orbit shift and, unless the value is vertical, zero-point energy. A member may never have been made. Each ion has the lowest form that any start reached. Other isomers weren't searched for, and may lie lower. Thresholds of attachment aren't checked against measurements."], "members": [{"member": "e⁻ + SiHFBr → SiHF + Br⁻ (X = F)", "ωB97M-V": -0.75, "PBE0-D3(BJ)": -0.37, "r²SCAN-D4": -0.25, "B2GP-PLYP-D3(BJ)": -0.53, "CCSD(T)": -0.67}, {"member": "e⁻ + SiHClBr → SiHCl + Br⁻ (X = Cl)", "ωB97M-V": -0.76, "PBE0-D3(BJ)": -0.4, "r²SCAN-D4": -0.3, "B2GP-PLYP-D3(BJ)": -0.54, "CCSD(T)": -0.68}, {"member": "e⁻ + SiHBrI → SiHI + Br⁻ (X = I)", "ωB97M-V": -0.76, "PBE0-D3(BJ)": -0.43, "r²SCAN-D4": -0.36, "B2GP-PLYP-D3(BJ)": -0.56, "CCSD(T)": -0.7}], "agreement": {"margin": 0.05, "all methods": {"on_each_member's_sign": {"agree": 3, "disagree": 0}, "on_each_pair's_order": {"agree": 0, "disagree": 0, "too_close_to_tell": 3}}, "PBE0-D3(BJ) against ωB97M-V": {"on_each_member's_sign": {"agree": 3, "disagree": 0}, "on_each_pair's_order": {"agree": 0, "disagree": 0, "too_close_to_tell": 3}, "mean_difference": 0.357, "mean_absolute_difference_as_percent_of_the_mean_size": 47.1, "mean_absolute_difference_in_changes_between_members_as_percent_of_their_mean_size": null}, "r²SCAN-D4 against ωB97M-V": {"on_each_member's_sign": {"agree": 3, "disagree": 0}, "on_each_pair's_order": {"agree": 0, "disagree": 0, "too_close_to_tell": 3}, "mean_difference": 0.453, "mean_absolute_difference_as_percent_of_the_mean_size": 59.9, "mean_absolute_difference_in_changes_between_members_as_percent_of_their_mean_size": null}, "B2GP-PLYP-D3(BJ) against ωB97M-V": {"on_each_member's_sign": {"agree": 3, "disagree": 0}, "on_each_pair's_order": {"agree": 0, "disagree": 0, "too_close_to_tell": 3}, "mean_difference": 0.213, "mean_absolute_difference_as_percent_of_the_mean_size": 28.2, "mean_absolute_difference_in_changes_between_members_as_percent_of_their_mean_size": null}, "CCSD(T) against ωB97M-V": {"on_each_member's_sign": {"agree": 3, "disagree": 0}, "on_each_pair's_order": {"agree": 0, "disagree": 0, "too_close_to_tell": 3}, "mean_difference": 0.0733, "mean_absolute_difference_as_percent_of_the_mean_size": 9.7, "mean_absolute_difference_in_changes_between_members_as_percent_of_their_mean_size": null}}}, {"quantity": "the threshold at 0 K of dissociative ionisation, in eV", "methods_and_checks": ["A threshold is the least energy that an electron has to bring for the parts at rest, with no barrier or resonance calculated, and a negative one means that the step gives out energy. Single points in PySCF, in a triple-zeta basis with diffuse functions (quadruple zeta for CCSD(T)), on ωB97X-D3(BJ) structures, with a shared spin–orbit shift and, unless the value is vertical, zero-point energy. A member may never have been made. Each ion has the lowest form that any start reached. Other isomers weren't searched for, and may lie lower. The check that follows covers only the members that are marked as within it. On 16 measured thresholds of dissociative ionisation (of halomethanes, three hydrides and three carbonyls), ωB97M-V is off by a mean of 0.25 eV (2.1%), which passes the limit of 3% that was set beforehand, as do its trends."], "members": [{"member": "e⁻ + SiHFBr → SiHF⁺ + Br + 2 e⁻ (X = F)", "ωB97M-V": 11.93, "PBE0-D3(BJ)": 12.21, "r²SCAN-D4": 12.28, "B2GP-PLYP-D3(BJ)": 12.03, "CCSD(T)": 12.08}, {"member": "e⁻ + SiHClBr → SiHCl⁺ + Br + 2 e⁻ (X = Cl)", "ωB97M-V": 11.61, "PBE0-D3(BJ)": 11.86, "r²SCAN-D4": 11.91, "B2GP-PLYP-D3(BJ)": 11.7, "CCSD(T)": 11.75}, {"member": "e⁻ + SiHBrI → SiHI⁺ + Br + 2 e⁻ (X = I)", "ωB97M-V": 11.28, "PBE0-D3(BJ)": 11.47, "r²SCAN-D4": 11.51, "B2GP-PLYP-D3(BJ)": 11.32, "CCSD(T)": 11.33}], "agreement": {"margin": 0.05, "all methods": {"on_each_member's_sign": {"agree": 3, "disagree": 0}, "on_each_pair's_order": {"agree": 3, "disagree": 0}}, "PBE0-D3(BJ) against ωB97M-V": {"on_each_member's_sign": {"agree": 3, "disagree": 0}, "on_each_pair's_order": {"agree": 3, "disagree": 0}, "mean_difference": 0.24, "mean_absolute_difference_as_percent_of_the_mean_size": 2.1, "mean_absolute_difference_in_changes_between_members_as_percent_of_their_mean_size": 13.8}, "r²SCAN-D4 against ωB97M-V": {"on_each_member's_sign": {"agree": 3, "disagree": 0}, "on_each_pair's_order": {"agree": 3, "disagree": 0}, "mean_difference": 0.293, "mean_absolute_difference_as_percent_of_the_mean_size": 2.5, "mean_absolute_difference_in_changes_between_members_as_percent_of_their_mean_size": 18.5}, "B2GP-PLYP-D3(BJ) against ωB97M-V": {"on_each_member's_sign": {"agree": 3, "disagree": 0}, "on_each_pair's_order": {"agree": 3, "disagree": 0}, "mean_difference": 0.0767, "mean_absolute_difference_as_percent_of_the_mean_size": 0.7, "mean_absolute_difference_in_changes_between_members_as_percent_of_their_mean_size": 9.2}, "CCSD(T) against ωB97M-V": {"on_each_member's_sign": {"agree": 3, "disagree": 0}, "on_each_pair's_order": {"agree": 3, "disagree": 0}, "mean_difference": 0.113, "mean_absolute_difference_as_percent_of_the_mean_size": 1.0, "mean_absolute_difference_in_changes_between_members_as_percent_of_their_mean_size": 15.4}}}, {"quantity": "the threshold at 0 K of dissociative attachment, with the electron on what remains, in eV", "methods_and_checks": ["A threshold is the least energy that an electron has to bring for the parts at rest, with no barrier or resonance calculated, and a negative one means that the step gives out energy. Single points in PySCF, in a triple-zeta basis with diffuse functions (quadruple zeta for CCSD(T)), on ωB97X-D3(BJ) structures, with a shared spin–orbit shift and, unless the value is vertical, zero-point energy. A member may never have been made. Each ion has the lowest form that any start reached. Other isomers weren't searched for, and may lie lower. Thresholds of attachment aren't checked against measurements."], "members": [{"member": "e⁻ + SiHFBr → SiHF⁻ + Br (X = F)", "ωB97M-V": 1.86, "PBE0-D3(BJ)": 2.01, "r²SCAN-D4": 2.1, "B2GP-PLYP-D3(BJ)": 2.03, "CCSD(T)": 1.91}, {"member": "e⁻ + SiHClBr → SiHCl⁻ + Br (X = Cl)", "ωB97M-V": 1.43, "PBE0-D3(BJ)": 1.58, "r²SCAN-D4": 1.65, "B2GP-PLYP-D3(BJ)": 1.57, "CCSD(T)": 1.45}, {"member": "e⁻ + SiHBrI → SiHI⁻ + Br (X = I)", "ωB97M-V": 1.07, "PBE0-D3(BJ)": 1.24, "r²SCAN-D4": 1.29, "B2GP-PLYP-D3(BJ)": 1.23, "CCSD(T)": 1.07}], "agreement": {"margin": 0.05, "all methods": {"on_each_member's_sign": {"agree": 3, "disagree": 0}, "on_each_pair's_order": {"agree": 3, "disagree": 0}}, "PBE0-D3(BJ) against ωB97M-V": {"on_each_member's_sign": {"agree": 3, "disagree": 0}, "on_each_pair's_order": {"agree": 3, "disagree": 0}, "mean_difference": 0.157, "mean_absolute_difference_as_percent_of_the_mean_size": 10.8, "mean_absolute_difference_in_changes_between_members_as_percent_of_their_mean_size": 2.5}, "r²SCAN-D4 against ωB97M-V": {"on_each_member's_sign": {"agree": 3, "disagree": 0}, "on_each_pair's_order": {"agree": 3, "disagree": 0}, "mean_difference": 0.227, "mean_absolute_difference_as_percent_of_the_mean_size": 15.6, "mean_absolute_difference_in_changes_between_members_as_percent_of_their_mean_size": 2.5}, "B2GP-PLYP-D3(BJ) against ωB97M-V": {"on_each_member's_sign": {"agree": 3, "disagree": 0}, "on_each_pair's_order": {"agree": 3, "disagree": 0}, "mean_difference": 0.157, "mean_absolute_difference_as_percent_of_the_mean_size": 10.8, "mean_absolute_difference_in_changes_between_members_as_percent_of_their_mean_size": 3.8}, "CCSD(T) against ωB97M-V": {"on_each_member's_sign": {"agree": 3, "disagree": 0}, "on_each_pair's_order": {"agree": 3, "disagree": 0}, "mean_difference": 0.0233, "mean_absolute_difference_as_percent_of_the_mean_size": 1.6, "mean_absolute_difference_in_changes_between_members_as_percent_of_their_mean_size": 6.3}}}]}